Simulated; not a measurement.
{"formula": "PbS2", "space_group": "I4/mcm", "property": "vacancy", "of": {"defect": "S vacancy", "charge": 0}, "method": {"name": "r²SCAN supercell, relaxed in a fixed cell", "program": "dft", "known_error": "In 25 pure metals the vacancy's energy was 0.3 eV from the measured one on average and up to 1.1 eV off, and five vacancies other than O's in compounds with a gap were 0.2 to 1.1 eV too low; no alloy or metallic compound was checked, and of magnetic compounds only two oxides, whose O vacancies were 0.3 and 0.9 eV too high."}, "notes": ["It is in a supercell of 60 atoms that repeats every 10.4 Å.", "Only the neutral defect was calculated, though in a crystal with a gap a charged one may cost less.", "The values leave out spin–orbit coupling.", "The remaining notes are on the crystal's structure and ground state.", "Without spin–orbit coupling, the gap in r²SCAN of a compound of Pb, Bi or Po can be far wider than the real one, as it is in PbTe and Bi₂Te₃.", "With spin–orbit coupling a gap in r²SCAN is usually too narrow, so it needn't be nearer the real one than the gap without."], "caution": "Some of these results are doubtful; see the notes after them.", "structure": {"cell": {"a": 6.153, "c": 7.552}, "sites": [["Pb", "4a", 0, 0, 0.25], ["S", "8h", 0.1194, 0.6194, 0]], "relaxed_in": "r²SCAN", "starting_structure": "a calculated one from the Materials Project"}, "values": {"formation_energy_with_its_atom_put_in_its_element_eV": 0.52, "the_same_with_no_atom_moved_eV": 1.13, "element_as": "orthorhombic S₈ (space group Fddd)", "change_of_net_moment_muB": 0.0}, "ground_state": {"method": "r²SCAN", "program": "dft", "energy_above_hull_meV_per_atom": 45, "magnetic_order": "none"}, "notes_on_the_results": {"notes": ["Relaxing moves the nearest atom, S, by 0.19 Å inwards.", "The crystal's gap in r²SCAN is 0.28 eV, and the vacancy leaves no level deep in it, and no free electrons or holes.", "One Pb lies 8.1 Å away, about as far as the supercell reaches, yet its bond to one S, which is 6.0 Å from the defect, goes from 3.10 to 3.21 Å. So the distortion may be that of the defect and its copies together, and a lone one's may differ. A learned potential (PET-OMat) gave DFT its first guess, and found no other low minimum by pushing the atoms around this vacancy. From the undistorted crystal, DFT reached the same energy.", "The crystal lies above a mixture that has elemental S, so S's chemical potential in it may be above the element's, which would raise the energy by as much."]}, "run_times": {"this_property": ["The learned potential PET-OMat, relaxations of a supercell with a vacancy (59 atoms, 1 defect position): 27 s on 16 vCPUs (AMD EPYC).", "r²SCAN relaxation in a fixed cell, 2 runs (8 k-points, 5 steps): 45 s (59 atoms) and 50 s (60 atoms) on 16 vCPUs (Intel Xeon).", "r²SCAN relaxation in a fixed cell (59 atoms, 8 k-points, 7 steps): 4.7 min on 4 vCPUs (Intel Xeon Platinum 8259CL).", "r²SCAN single point, 4 runs (59 atoms): from 38 s (8 k-points, spin-polarised) to 2.2 min (36 k-points) on 16 vCPUs (Intel Xeon), summing to 4.6 min.", "r²SCAN single point, 3 runs: from 7 s (6 atoms, 80 k-points) to 97 s (59 atoms, 8 k-points) on 4 vCPUs (Intel Xeon), summing to 2.2 min.", "r²SCAN single point (59 atoms, 8 k-points, spin-polarised): 4 s on one H100 GPU.", "Together these used 2.2 vCPU-hours and 4 s of an H100.", "Its runs, timed or not, include those on the perfect crystal, but not any shared ones behind its element's energy."]}}